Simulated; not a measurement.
{"formula": "CsLiAs", "space_group": "C2/m", "property": "refractive index and optical absorption", "method": {"name": "r²SCAN+rVV10 by independent particles, moved to HSE06's gap, without excitons, local fields, phonons or spin–orbit coupling", "program": "dft", "known_error": "In our tests on 54 crystals with direct gaps over 1.2 eV, it missed the refractive index measured below the gap by 3% on average, while Abbe numbers were about a quarter too high, and absorption near the edge was often only half the measured."}, "notes": ["Local fields, which are strong in a molecule or a molecular ion, would lower the index most along its bonds, and can halve the birefringence.", "The onsets share the error of HSE06's gap. In our tests on 150 semiconductors to which it gave 1 to 4 eV, HSE06 missed the measured gap by 0.3 eV on average, and was up to about 1 eV too narrow in ionic ones.", "Coordinates of k are in the reciprocal axes of the conventional cell."], "caution": "The crystal's structure or ground state is in some doubt; see the notes after the results.", "values": {"refractive_index_at_long_wavelengths": 2.58, "electronic_permittivity": 6.65, "refractive_index_at_589_nm": 3.1, "refractive_index_at_589_nm_by_polarisation": {"at 31° from c": 2.91, "along b": 3.15, "at 39° from a": 3.24}, "birefringence_at_long_wavelengths": 0.268, "birefringence_at_589_nm": 0.333, "abbe_number": null, "onset_of_direct_absorption_at_1_per_μm_eV": 1.82, "onset_above_band_gap_eV": 0.56, "onset_of_direct_absorption_at_10_per_μm_eV": 2.03, "direct_absorption_at_589_nm_per_μm": 12, "efficiency_of_an_ideal_solar_cell_0.5_μm_thick_by_direct_absorption_percent": 16.6}, "structure": {"cell": {"a": 6.01, "b": 7.533, "c": 7.729, "beta": 98.67}, "sites": [["Cs", "4i", 0.2242, 0, 0.3469], ["Li", "4g", 0, 0.2067, 0], ["As", "4i", 0.324, 0, 0.8808]], "relaxed_in": "r²SCAN+rVV10", "starting_structure": "a calculated one from the Alexandria database"}, "ground_state": {"method": "r²SCAN+rVV10", "program": "dft", "energy_above_hull_meV_per_atom": 59, "magnetic_order": "none"}, "notes_on_the_results": {"notes": ["Every transition is moved up by 0.33 eV, which makes the least direct gap 1.79 eV, as in HSE06. The band gap in HSE06 is 1.26 eV, and without phonons nothing is absorbed between the two.", "The transition across r²SCAN+rVV10's least direct gap, at a point near k = (0.28, 0, 0.19), is weak: its Kane energy 2|p|²/m is 0.73 eV, as a mean over polarisations. The first transition at that point whose mean Kane energy is 1 eV or more lies 0.11 eV higher.", "Some polarisation reaches 1 per μm at 1.79 eV, and at 1.89 eV all of them do, a spread of 0.10 eV. The first polarisation lies at 30° from c and the last at 47° from a, 82° apart.", "Up to 9 eV, the mean ε₂, smoothed by 0.1 eV, has peaks of 4.4 at 2.9 eV and 14 at 4.4 eV.", "Light of 589 nm lies above the direct gap, so the index there is the real part of a complex one, which we haven't tested and which can change fast with the wavelength. The mean index doesn't rise from 656 nm to 486, where it is 3.26 and 2.89, so it has no Abbe number.", "Sunlight (AM1.5G) offers 37.2 mA/cm² above the band gap of 1.26 eV, of which a film 500 nm thick on a mirror, with no reflection at its front, absorbs 19.1 by direct transitions. With only the radiative loss of a perfect absorber with that gap, a film's efficiency would be 16.6%. With so indirect a gap a real film also absorbs with a phonon's help, as silicon does, and could be far more efficient.", "The remaining notes are on the crystal's structure and ground state.", "At its size, the gap in r²SCAN+rVV10 is typically 20 to 40% too narrow, by our tests, and can be under half the real one."]}, "run_times": {"this_property": ["HSE06 single point with band energies (6 atoms, 108 k-points, bands at 10 k-points): 20 s on 16 vCPUs (Intel Xeon).", "r²SCAN+rVV10 single point with independent-particle optics (6 atoms, 192 k-points, 48-point k-mesh for the optics, 59 bands, k·p interpolation between the k-points): 41 s on 4 vCPUs (Intel Xeon).", "r²SCAN+rVV10 single point with independent-particle optics (6 atoms, 192 k-points, 1 k-point for the optics, 11 empty bands): 22 s on 4 vCPUs (Intel Xeon).", "Together these used 9.5 vCPU-minutes."]}}